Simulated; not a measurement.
{"formula": "Cs2CuCl2F4", "space_group": "I4/mmm", "property": "electric field gradients and quadrupole couplings", "method": {"name": "r²SCAN", "program": "dft", "known_error": "In our tests on 74 crystals, none a known magnet or with a U, 83 quadrupole couplings lay typically 10% from the measured ones, but small ones can be far off, and in four salts with nearly degenerate d orbitals Fe's Mössbauer splittings were mostly 1.6 to 3 times too large."}, "notes": ["The gradients are for atoms at rest. Vzz is the tensor's principal value of largest size. A coupling is the size of eQVzz/h, for the isotope's tabulated quadrupole moment Q (Stone, IAEA, INDC(NDS)-0833, 2021).", "The gradients are those of the magnetic state, whose order, uneven filling of the orbitals or slight distortion can give a site a gradient or an asymmetry that the structure's symmetry forbids. Where it makes a site's atoms differ, the largest is given. An NQR line leaves out the hyperfine field of that order, which would split it.", "The remaining notes are on the crystal's structure and ground state.", "r²SCAN can choose the wrong magnetic order, or give one to a crystal that really has none."], "caution": "The crystal's structure or ground state is in some doubt; see the notes after the results.", "values": {"sites": {"Cs": {"Vzz_1e21_V_per_m2": 5.03, "asymmetry": 0.0, "isotope": "133Cs", "quadrupole_coupling_size_MHz": 0.417, "highest_NQR_line_MHz": 0.089}, "Cu": {"Vzz_1e21_V_per_m2": 0.35, "asymmetry": 0.0, "Vzz_axis": "along c", "isotope": "63Cu", "quadrupole_coupling_size_MHz": 1.84, "highest_NQR_line_MHz": 0.922}, "Cl": {"Vzz_1e21_V_per_m2": 53.4, "asymmetry": 0.0, "isotope": "35Cl", "quadrupole_coupling_size_MHz": 105, "highest_NQR_line_MHz": 52.7}, "F": {"Vzz_1e21_V_per_m2": 10.4, "asymmetry": 0.26}}}, "structure": {"cell": {"a": 7.019, "c": 7.59}, "sites": [["Cs", "4d", 0, 0.5, 0.25], ["Cu", "2a", 0, 0, 0], ["Cl", "4e", 0, 0, 0.3637], ["F", "8h", 0.1876, 0.1876, 0]], "relaxed_in": "r²SCAN", "starting_structure": "a calculated one from the Alexandria database"}, "ground_state": {"method": "r²SCAN", "program": "dft", "energy_above_hull_meV_per_atom": 58, "magnetic_order": "antiferromagnetic"}, "notes_on_the_results": {"notes": ["By Löwdin's projections, Cu's d orbitals hold 9.14 electrons, and dxy + dx²−y² − (dxz + dyz)/2 − dz² is −0.47, with z along the axis of Vzz. These counts move charge from anions to cations, so they compare only between sites with like neighbours, and to about 0.03 electron. A positive imbalance makes Vzz more positive, but uneven p orbitals, which aren't counted, often outweigh it.", "The remaining notes are on the crystal's structure and ground state.", "Without a U, the gap in r²SCAN of a compound with moments on an open d shell can be several times too narrow."]}, "run_times": {"this_property": ["r²SCAN single point with electric field gradients (18 atoms, 108 k-points, spin-polarised): 31 s on 16 vCPUs (Intel Xeon).", "r²SCAN single point (18 atoms, 108 k-points, spin-polarised): 27 s on 16 vCPUs (Intel Xeon).", "Together these used 15 vCPU-minutes."]}}